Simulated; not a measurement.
{"material": "Ga(010) on Re-ended ReB₂(0001) (rhenium diboride structure)", "family": "metal films on borides", "design": {"metal": "Ga(010)", "substrate": "ReB2(0001):Re"}, "interface": "Ga(010) on Re-ended ReB₂(0001) (rhenium diboride structure)", "metal_structure": "α-gallium", "model": "A clean film on a clean face, at 0 K. It is strained to a common cell with at least six of its atoms to a layer, and never to a smaller one or a multiple of that, even where the two lattices match, so it usually meets the face at many different sites. The work of adhesion is the work to part them, or twice the metal's surface energy if that is less. The contact angle follows from it by the Young–Dupré equation.", "method": "r²SCAN+rVV10 with PAW at 450 eV, in the DFT code. The learned potential PET-MAD searched for the face's reconstruction and the film's placing, and DFT relaxed the lowest that it found, with the ceramic's lower half held and the film's outer layers rigid. There is no dipole correction. Each material's crystal and surface energy, and an insulator's band edges, were calculated once beforehand, and aren't among this design's timed runs.", "check_against_measurements": {"summary": "The work of adhesion was compared with published wetting, mostly read at second hand (Samsonov 1973, Passerone 2006 and 2007, and others). Nearly all is of liquid drops, whose works were divided by 0.78, the median ratio of the liquids' measured tensions to the calculated surface energies. On 18 pairs, changes were 1.21 J/m² off, against 1.36 for predicting none. All 18 were calculated to wet fully, though 13 were measured at over 90°, perhaps on oxidised faces. Each value is then twice the metal's surface energy, whatever the substrate. With one disputed pair, Cu on TiB₂, the method is no better than predicting no change. The height is unchecked. Those pairs are all on TiB₂, ZrB₂ and HfB₂, so the other borides are unchecked, as are films of Sb, Bi and compounds.", "properties": {"work of adhesion": {"bar": "missed, with an error in a change of 1.21 J/m² where at most 0.45 was allowed, and 55% of signs right where 80% were needed", "least_change_taken_as_resolved": "1.3 J/m²"}}}, "known_limit": "The work to part is the strained film's, while the metal's surface energy is the unstrained one. The contact angle, the cap on the work of adhesion and any interface energy therefore mix the two, and may be biased where the strain changes the film's area by over 5%, as it does in this cell. The size of that bias wasn't calculated.", "warnings": ["This face's ending names its highest atoms, or an ionic crystal's highest cation, which needn't make up its whole outer plane."], "caution": "Some of these results are doubtful; see the notes after them.", "work_of_adhesion_J_per_m2": 2.64, "work_to_part_J_per_m2": 3.19, "work_to_part_before_sides_relax_J_per_m2": 3.63, "work_to_part_by_PET_MAD_J_per_m2": 3.51, "given_back_as_sides_relax_J_per_m2": {"film": 0.39, "ceramic": 0.06}, "contact_angle_degrees": 0, "metal_surface_energy_J_per_m2": 1.32, "ceramic_surface_energy_mean_of_both_faces_J_per_m2": 4.27, "first_layer_above_highest_ceramic_atom_angstrom": 2.07, "first_layer_to_nearest_ceramic_atom": {"Ga–Re": {"least_angstrom": 2.54, "mean_angstrom": 2.59, "film_atoms": 10, "film_atoms_near_the_least": 10, "near_means_within_angstrom": 0.35}, "Ga–B": {"least_angstrom": 3.49, "mean_angstrom": 3.63, "film_atoms": 10, "film_atoms_near_the_least": 9, "near_means_within_angstrom": 0.35}}, "in_the_top_angstrom_of_a_cell_of_the_bare_face": "1 Re", "area_angstrom2": 109.0, "film_principal_strains": [0.0609, 0.0261], "angle_as_laid_between_film_shortest_in_plane_bond_and_face_shortest_repeat_degrees": 7.1, "k_mesh": [3, 3, 1], "crystals": ["ReB₂ is indexed in P63/mmc, with a = 2.897 Å, c = 7.457 Å, as DFT relaxed it. It started from the Crystallography Open Database's entry 2310090, which PET-MAD relaxed first.", "Ga is indexed in Cmce, with a = 4.461 Å, b = 7.564 Å, c = 4.491 Å, as DFT relaxed it."], "structure_relaxed_by_PET_MAD": {"cell_angstrom": [[7.243, -7.527, 0.0], [7.243, 7.527, 0.0], [0.0, 0.0, 35.052]], "elements": ["Re", "Re", "Re", "Re", "Re", "Re", "Re", "Re", "Re", "Re", "Re", "Re", "Re", "Re", "Re", "B", "B", "B", "B", "B", "B", "B", "B", "B", "B", "B", "B", "B", "B", "B", "B", "B", "B", "B", "B", "B", "B", "B", "B", "B", "B", "B", "B", "B", "B", "Re", "Re", "Re", "Re", "Re", "Re", "Re", "Re", "Re", "Re", "Re", "Re", "Re", "Re", "Re", "B", "B", "B", "B", "B", "B", "B", "B", "B", "B", "B", "B", "B", "B", "B", "B", "B", "B", "B", "B", "B", "B", "B", "B", "B", "B", "B", "B", "B", "B", "Re", "Re", "Re", "Re", "Re", "Re", "Re", "Re", "Re", "Re", "Re", "Re", "Re", "Re", "Re", "B", "B", "B", "B", "B", "B", "B", "B", "B", "B", "B", "B", "B", "B", "B", "B", "B", "B", "B", "B", "B", "B", "B", "B", "B", "B", "B", "B", "B", "B", "Re", "Re", "Re", "Re", "Re", "Re", "Re", "Re", "Re", "Re", "Re", "Re", "Re", "Re", "Re", "B", "B", "B", "B", "B", "B", "B", "B", "B", "B", "B", "B", "B", "B", "B", "B", "B", "B", "B", "B", "B", "B", "B", "B", "B", "B", "B", "B", "B", "B", "Ga", "Ga", "Ga", "Ga", "Ga", "Ga", "Ga", "Ga", "Ga", "Ga", "Ga", "Ga", "Ga", "Ga", "Ga", "Ga", "Ga", "Ga", "Ga", "Ga", "Ga", "Ga", "Ga", "Ga", "Ga", "Ga", "Ga", "Ga", "Ga", "Ga", "Ga", "Ga", "Ga", "Ga", "Ga", "Ga", "Ga", "Ga", "Ga", "Ga", "Ga", "Ga", "Ga", "Ga", "Ga", "Ga", "Ga", "Ga", "Ga", "Ga", "Ga", "Ga", "Ga", "Ga", "Ga", "Ga", "Ga", "Ga", "Ga", "Ga"], "positions_angstrom": [[4.316, 4.168, 18.304], [7.242, 4.17, 18.286], [2.911, 1.693, 18.269], [5.773, 1.668, 18.33], [8.693, 1.673, 18.311], [13.065, -0.812, 18.298], [1.432, -0.797, 18.29], [4.348, -0.86, 18.274], [7.23, -0.878, 18.307], [10.134, -0.83, 18.306], [10.134, 4.203, 18.333], [5.817, -3.341, 18.284], [8.691, -3.391, 18.285], [11.612, 1.648, 18.308], [7.232, -5.866, 18.267], [10.139, -4.184, 16.842], [5.783, 3.341, 16.881], [1.454, 0.85, 16.844], [4.344, 0.826, 16.855], [7.24, 0.824, 16.89], [11.59, -1.669, 16.893], [7.25, 5.849, 16.874], [2.893, -1.666, 16.871], [5.79, -1.679, 16.844], [8.692, -1.687, 16.88], [8.692, 3.339, 16.884], [4.348, -4.184, 16.9], [7.239, -4.19, 16.846], [10.137, 0.839, 16.883], [13.04, 0.826, 16.853], [4.346, 4.185, 16.149], [7.242, 4.178, 16.139], [2.9, 1.671, 16.121], [5.794, 1.667, 16.155], [8.69, 1.669, 16.157], [13.035, -0.843, 16.151], [1.449, -0.836, 16.139], [4.345, -0.838, 16.123], [7.243, -0.841, 16.145], [10.138, -0.838, 16.151], [10.138, 4.18, 16.163], [5.791, -3.349, 16.131], [8.691, -3.346, 16.14], [11.585, 1.672, 16.153], [7.243, -5.855, 16.118], [10.142, -4.178, 14.619], [5.793, 3.342, 14.636], [1.45, 0.834, 14.617], [4.349, 0.836, 14.621], [7.244, 0.834, 14.64], [11.59, -1.673, 14.639], [7.243, 5.853, 14.631], [2.894, -1.678, 14.628], [5.796, -1.675, 14.616], [8.693, -1.674, 14.634], [8.695, 3.343, 14.636], [4.341, -4.185, 14.638], [7.244, -4.182, 14.617], [10.14, 0.836, 14.636], [13.033, 0.832, 14.624], [4.347, 4.182, 13.113], [7.243, 4.179, 13.115], [2.897, 1.672, 13.106], [5.795, 1.672, 13.113], [8.691, 1.671, 13.116], [13.036, -0.839, 13.113], [1.447, -0.84, 13.109], [4.343, -0.839, 13.108], [7.243, -0.837, 13.112], [10.14, -0.837, 13.116], [10.138, 4.179, 13.114], [5.791, -3.348, 13.109], [8.69, -3.345, 13.108], [11.586, 1.671, 13.114], [7.24, -5.857, 13.106], [10.14, -4.181, 12.393], [5.794, 3.345, 12.4], [1.447, 0.835, 12.392], [4.345, 0.836, 12.394], [7.243, 0.836, 12.401], [11.587, -1.673, 12.401], [7.241, 5.853, 12.398], [2.895, -1.675, 12.397], [5.793, -1.674, 12.392], [8.691, -1.672, 12.398], [8.69, 3.344, 12.4], [4.343, -4.183, 12.4], [7.241, -4.182, 12.392], [10.138, 0.836, 12.4], [13.034, 0.835, 12.395], [4.346, 4.182, 10.878], [7.243, 4.182, 10.878], [2.897, 1.673, 10.878], [5.794, 1.673, 10.878], [8.692, 1.673, 10.878], [13.038, -0.836, 10.878], [1.449, -0.836, 10.878], [4.346, -0.836, 10.878], [7.243, -0.836, 10.878], [10.14, -0.836, 10.878], [10.14, 4.182, 10.878], [5.794, -3.346, 10.878], [8.692, -3.346, 10.878], [11.589, 1.673, 10.878], [7.243, -5.855, 10.878], [10.141, -4.182, 9.368], [5.795, 3.345, 9.368], [1.449, 0.836, 9.368], [4.346, 0.836, 9.368], [7.243, 0.836, 9.368], [11.589, -1.673, 9.368], [7.243, 5.854, 9.368], [2.898, -1.673, 9.368], [5.795, -1.673, 9.368], [8.692, -1.673, 9.368], [8.692, 3.345, 9.368], [4.346, -4.182, 9.368], [7.243, -4.182, 9.368], [10.141, 0.836, 9.368], [13.038, 0.836, 9.368], [4.346, 4.182, 8.676], [7.244, 4.182, 8.676], [2.898, 1.672, 8.676], [5.795, 1.672, 8.676], [8.692, 1.672, 8.676], [13.038, -0.837, 8.676], [1.449, -0.837, 8.676], [4.346, -0.837, 8.676], [7.244, -0.837, 8.676], [10.141, -0.837, 8.676], [10.141, 4.182, 8.676], [5.795, -3.346, 8.676], [8.692, -3.346, 8.676], [11.59, 1.672, 8.676], [7.244, -5.855, 8.676], [10.141, -4.182, 7.167], [5.795, 3.345, 7.167], [1.45, 0.836, 7.167], [4.347, 0.836, 7.167], [7.244, 0.836, 7.167], [11.59, -1.673, 7.167], [7.244, 5.854, 7.167], [2.898, -1.673, 7.167], [5.795, -1.673, 7.167], [8.693, -1.673, 7.167], [8.693, 3.345, 7.167], [4.347, -4.182, 7.167], [7.244, -4.182, 7.167], [10.141, 0.836, 7.167], [13.038, 0.836, 7.167], [10.141, -2.51, 5.5], [5.795, 5.017, 5.5], [8.693, -5.019, 5.5], [4.347, 2.508, 5.5], [7.244, 2.508, 5.5], [11.59, -0.001, 5.5], [0.001, -0.001, 5.5], [2.898, -0.001, 5.5], [5.795, -0.001, 5.5], [8.693, -0.001, 5.5], [8.693, 5.017, 5.5], [4.347, -2.51, 5.5], [7.244, -2.51, 5.5], [10.141, 2.508, 5.5], [5.795, -5.019, 5.5], [8.693, -3.346, 5.547], [4.347, 4.181, 5.547], [7.244, -5.856, 5.547], [2.898, 1.672, 5.547], [5.796, 1.672, 5.547], [10.142, -0.837, 5.547], [13.039, -0.837, 5.547], [1.45, -0.837, 5.547], [4.347, -0.837, 5.547], [7.244, -0.837, 5.547], [7.244, 4.181, 5.547], [10.142, 4.181, 5.547], [5.796, -3.346, 5.547], [8.693, 1.672, 5.547], [11.59, 1.672, 5.547], [14.532, -6.92, 20.452], [11.534, -1.336, 20.462], [13.42, 2.737, 20.442], [15.335, -2.27, 20.439], [18.442, 0.507, 20.397], [8.766, -1.819, 20.445], [13.119, -3.841, 20.436], [15.901, 1.388, 20.398], [17.392, -5.105, 20.436], [19.2, -2.232, 20.415], [15.236, -4.925, 21.989], [12.03, 1.262, 21.936], [13.921, 5.267, 22.034], [16.23, -0.512, 22.059], [11.055, -3.508, 21.952], [9.642, 0.149, 21.938], [13.54, -0.862, 22.005], [15.78, 3.412, 21.987], [17.337, -2.952, 22.002], [12.651, -5.83, 22.011], [9.303, -0.43, 24.346], [13.649, -1.936, 24.346], [15.098, 2.581, 24.346], [17.995, -3.441, 24.346], [12.201, -6.452, 24.346], [13.896, -8.695, 24.346], [10.998, -2.673, 24.346], [12.447, 1.843, 24.346], [15.344, -4.179, 24.346], [16.793, 0.338, 24.346], [10.028, 1.828, 25.77], [14.374, 0.322, 25.77], [8.579, -2.688, 25.77], [18.719, -1.183, 25.77], [12.925, -4.194, 25.77], [14.62, -6.437, 25.77], [11.723, -0.415, 25.77], [13.171, 4.101, 25.77], [16.068, -1.92, 25.77], [10.274, -4.931, 25.77], [14.374, -7.205, 28.127], [11.476, -1.183, 28.127], [12.925, 3.333, 28.127], [15.822, -2.688, 28.127], [17.271, 1.828, 28.127], [8.825, -1.92, 28.127], [13.171, -3.426, 28.127], [14.62, 1.09, 28.127], [17.517, -4.931, 28.127], [18.966, -0.415, 28.127], [15.098, -4.947, 29.552], [12.201, 1.075, 29.552], [13.649, 5.592, 29.552], [16.546, -0.43, 29.552], [10.752, -3.441, 29.552], [9.55, 0.338, 29.552], [13.896, -1.168, 29.552], [15.344, 3.348, 29.552], [18.241, -2.673, 29.552], [12.447, -5.684, 29.552]]}, "structure_relaxed_by_DFT": {"cell_angstrom": [[7.243, -7.527, 0.0], [7.243, 7.527, 0.0], [0.0, 0.0, 35.052]], "elements": ["Re", "Re", "Re", "Re", "Re", "Re", "Re", "Re", "Re", "Re", "Re", "Re", "Re", "Re", "Re", "B", "B", "B", "B", "B", "B", "B", "B", "B", "B", "B", "B", "B", "B", "B", "B", "B", "B", "B", "B", "B", "B", "B", "B", "B", "B", "B", "B", "B", "B", "Re", "Re", "Re", "Re", "Re", "Re", "Re", "Re", "Re", "Re", "Re", "Re", "Re", "Re", "Re", "B", "B", "B", "B", "B", "B", "B", "B", "B", "B", "B", "B", "B", "B", "B", "B", "B", "B", "B", "B", "B", "B", "B", "B", "B", "B", "B", "B", "B", "B", "Re", "Re", "Re", "Re", "Re", "Re", "Re", "Re", "Re", "Re", "Re", "Re", "Re", "Re", "Re", "B", "B", "B", "B", "B", "B", "B", "B", "B", "B", "B", "B", "B", "B", "B", "B", "B", "B", "B", "B", "B", "B", "B", "B", "B", "B", "B", "B", "B", "B", "Re", "Re", "Re", "Re", "Re", "Re", "Re", "Re", "Re", "Re", "Re", "Re", "Re", "Re", "Re", "B", "B", "B", "B", "B", "B", "B", "B", "B", "B", "B", "B", "B", "B", "B", "B", "B", "B", "B", "B", "B", "B", "B", "B", "B", "B", "B", "B", "B", "B", "Ga", "Ga", "Ga", "Ga", "Ga", "Ga", "Ga", "Ga", "Ga", "Ga", "Ga", "Ga", "Ga", "Ga", "Ga", "Ga", "Ga", "Ga", "Ga", "Ga", "Ga", "Ga", "Ga", "Ga", "Ga", "Ga", "Ga", "Ga", "Ga", "Ga", "Ga", "Ga", "Ga", "Ga", "Ga", "Ga", "Ga", "Ga", "Ga", "Ga", "Ga", "Ga", "Ga", "Ga", "Ga", "Ga", "Ga", "Ga", "Ga", "Ga", "Ga", "Ga", "Ga", "Ga", "Ga", "Ga", "Ga", "Ga", "Ga", "Ga"], "positions_angstrom": [[4.301, 4.164, 18.289], [7.254, 4.171, 18.26], [2.916, 1.724, 18.259], [5.78, 1.659, 18.316], [8.7, 1.68, 18.286], [13.075, -0.797, 18.292], [1.446, -0.812, 18.282], [4.346, -0.862, 18.245], [7.226, -0.864, 18.285], [10.126, -0.816, 18.303], [10.134, 4.203, 18.31], [5.817, -3.33, 18.272], [8.715, -3.393, 18.272], [11.619, 1.65, 18.297], [7.212, -5.863, 18.255], [10.139, -4.173, 16.812], [5.785, 3.341, 16.864], [1.46, 0.85, 16.837], [4.345, 0.831, 16.839], [7.238, 0.829, 16.866], [11.591, -1.664, 16.886], [7.253, 5.852, 16.857], [2.893, -1.668, 16.847], [5.792, -1.674, 16.821], [8.691, -1.68, 16.868], [8.699, 3.344, 16.855], [4.347, -4.179, 16.885], [7.244, -4.185, 16.836], [10.144, 0.846, 16.863], [13.04, 0.832, 16.832], [4.35, 4.192, 16.131], [7.242, 4.181, 16.115], [2.902, 1.672, 16.104], [5.795, 1.67, 16.14], [8.689, 1.672, 16.132], [13.038, -0.844, 16.138], [1.451, -0.831, 16.128], [4.346, -0.834, 16.096], [7.244, -0.836, 16.123], [10.14, -0.836, 16.142], [10.142, 4.18, 16.146], [5.795, -3.348, 16.116], [8.689, -3.34, 16.124], [11.587, 1.676, 16.141], [7.249, -5.853, 16.102], [10.143, -4.176, 14.598], [5.791, 3.346, 14.618], [1.453, 0.842, 14.604], [4.347, 0.836, 14.604], [7.244, 0.836, 14.618], [11.589, -1.667, 14.625], [7.248, 5.854, 14.612], [2.898, -1.676, 14.606], [5.791, -1.674, 14.596], [8.693, -1.671, 14.618], [8.696, 3.345, 14.612], [4.346, -4.183, 14.621], [7.242, -4.182, 14.601], [10.14, 0.841, 14.617], [13.036, 0.836, 14.608], [4.347, 4.185, 13.105], [7.245, 4.182, 13.106], [2.899, 1.676, 13.098], [5.797, 1.673, 13.104], [8.693, 1.672, 13.106], [13.039, -0.838, 13.106], [1.451, -0.838, 13.102], [4.345, -0.838, 13.098], [7.243, -0.836, 13.104], [10.14, -0.833, 13.108], [10.141, 4.18, 13.103], [5.793, -3.347, 13.1], [8.692, -3.345, 13.102], [11.588, 1.672, 13.106], [7.241, -5.854, 13.099], [10.142, -4.18, 12.374], [5.795, 3.346, 12.382], [1.449, 0.837, 12.376], [4.347, 0.837, 12.376], [7.244, 0.837, 12.382], [11.589, -1.671, 12.383], [7.244, 5.854, 12.379], [2.897, -1.674, 12.376], [5.795, -1.672, 12.373], [8.692, -1.671, 12.381], [8.691, 3.345, 12.378], [4.346, -4.183, 12.38], [7.243, -4.182, 12.374], [10.14, 0.836, 12.381], [13.037, 0.836, 12.377], [4.346, 4.182, 10.878], [7.243, 4.182, 10.878], [2.897, 1.673, 10.878], [5.794, 1.673, 10.878], [8.692, 1.673, 10.878], [13.038, -0.836, 10.878], [1.449, -0.836, 10.878], [4.346, -0.836, 10.878], [7.243, -0.836, 10.878], [10.14, -0.836, 10.878], [10.14, 4.182, 10.878], [5.794, -3.346, 10.878], [8.692, -3.346, 10.878], [11.589, 1.673, 10.878], [7.243, -5.855, 10.878], [10.141, -4.182, 9.368], [5.795, 3.345, 9.368], [1.449, 0.836, 9.368], [4.346, 0.836, 9.368], [7.243, 0.836, 9.368], [11.589, -1.673, 9.368], [7.243, 5.854, 9.368], [2.898, -1.673, 9.368], [5.795, -1.673, 9.368], [8.692, -1.673, 9.368], [8.692, 3.345, 9.368], [4.346, -4.182, 9.368], [7.243, -4.182, 9.368], [10.141, 0.836, 9.368], [13.038, 0.836, 9.368], [4.346, 4.182, 8.676], [7.244, 4.182, 8.676], [2.898, 1.672, 8.676], [5.795, 1.672, 8.676], [8.692, 1.672, 8.676], [13.038, -0.837, 8.676], [1.449, -0.837, 8.676], [4.346, -0.837, 8.676], [7.244, -0.837, 8.676], [10.141, -0.837, 8.676], [10.141, 4.182, 8.676], [5.795, -3.346, 8.676], [8.692, -3.346, 8.676], [11.59, 1.672, 8.676], [7.244, -5.855, 8.676], [10.141, -4.182, 7.167], [5.795, 3.345, 7.167], [1.45, 0.836, 7.167], [4.347, 0.836, 7.167], [7.244, 0.836, 7.167], [11.59, -1.673, 7.167], [7.244, 5.854, 7.167], [2.898, -1.673, 7.167], [5.795, -1.673, 7.167], [8.693, -1.673, 7.167], [8.693, 3.345, 7.167], [4.347, -4.182, 7.167], [7.244, -4.182, 7.167], [10.141, 0.836, 7.167], [13.038, 0.836, 7.167], [10.141, -2.51, 5.5], [5.795, 5.017, 5.5], [8.693, -5.019, 5.5], [4.347, 2.508, 5.5], [7.244, 2.508, 5.5], [11.59, -0.001, 5.5], [0.001, -0.001, 5.5], [2.898, -0.001, 5.5], [5.795, -0.001, 5.5], [8.693, -0.001, 5.5], [8.693, 5.017, 5.5], [4.347, -2.51, 5.5], [7.244, -2.51, 5.5], [10.141, 2.508, 5.5], [5.795, -5.019, 5.5], [8.693, -3.346, 5.547], [4.347, 4.181, 5.547], [7.244, -5.856, 5.547], [2.898, 1.672, 5.547], [5.796, 1.672, 5.547], [10.142, -0.837, 5.547], [13.039, -0.837, 5.547], [1.45, -0.837, 5.547], [4.347, -0.837, 5.547], [7.244, -0.837, 5.547], [7.244, 4.181, 5.547], [10.142, 4.181, 5.547], [5.796, -3.346, 5.547], [8.693, 1.672, 5.547], [11.59, 1.672, 5.547], [14.58, -6.907, 20.4], [11.569, -1.546, 20.381], [13.412, 2.723, 20.419], [15.179, -2.204, 20.422], [18.431, 0.48, 20.371], [8.623, -1.808, 20.398], [13.104, -3.96, 20.345], [15.885, 1.289, 20.364], [17.355, -5.138, 20.404], [19.11, -2.235, 20.386], [15.206, -4.931, 21.963], [11.993, 1.257, 21.88], [13.789, 5.003, 22.084], [16.212, -0.572, 22.041], [11.081, -3.628, 21.941], [9.735, 0.034, 21.879], [13.484, -0.819, 21.977], [15.82, 3.39, 21.875], [17.25, -3.006, 21.956], [12.673, -5.86, 21.969], [9.303, -0.426, 24.311], [13.649, -1.932, 24.311], [15.097, 2.585, 24.311], [17.995, -3.437, 24.311], [12.2, -6.448, 24.311], [13.895, -8.691, 24.311], [10.998, -2.669, 24.311], [12.446, 1.847, 24.311], [15.344, -4.175, 24.311], [16.792, 0.342, 24.311], [10.027, 1.832, 25.735], [14.373, 0.326, 25.735], [8.579, -2.684, 25.735], [18.719, -1.179, 25.735], [12.924, -4.19, 25.735], [14.619, -6.433, 25.735], [11.722, -0.411, 25.735], [13.171, 4.105, 25.735], [16.068, -1.916, 25.735], [10.274, -4.927, 25.735], [14.373, -7.201, 28.092], [11.476, -1.179, 28.092], [12.924, 3.337, 28.092], [15.822, -2.684, 28.092], [17.27, 1.832, 28.092], [8.825, -1.916, 28.092], [13.171, -3.422, 28.092], [14.619, 1.094, 28.092], [17.517, -4.927, 28.092], [18.965, -0.411, 28.092], [15.097, -4.943, 29.517], [12.2, 1.079, 29.517], [13.649, 5.596, 29.517], [16.546, -0.426, 29.517], [10.752, -3.437, 29.517], [9.549, 0.342, 29.517], [13.895, -1.164, 29.517], [15.344, 3.353, 29.517], [18.241, -2.669, 29.517], [12.446, -5.68, 29.517]]}, "work_of_adhesion_is_capped": "The calculated work to part is larger than the metal's own work of cohesion, so the work of adhesion is the latter. The work to part is the interface's, and a margin of under about 0.1 J/m² doesn't settle which would break first.", "notes_on_the_results": {"warnings": ["The first layer's atoms have moved sideways against one another by 0.9 Å in rms, so that layer has turned or rearranged under the rest of the film, and the results are for that structure. In PET-MAD this placing takes 3.51 J/m² to part, against a median of 3.60 for all 16.", "Ga(010) is a costly face of α-Ga (1.32 J/m², against 0.75 for (100) by the same method), so it overstates how strongly gallium can hold."]}, "run_times": ["search of a film's placings with PET-MAD (240 atoms): 367 s on 16 vCPUs (AMD EPYC).", "r²SCAN+rVV10 relaxation of a slab (240 atoms): 664 s on 60 vCPUs (Intel Xeon).", "r²SCAN+rVV10 relaxation of a slab, 5 runs (60 to 180 atoms): 80 to 1,152 s each on 16 vCPUs (AMD EPYC, Intel Xeon)."]}